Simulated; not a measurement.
{"formula": "YRu2IrC", "space_group": "P4/mmm", "property": "electric field gradients and quadrupole couplings", "method": {"name": "r²SCAN", "program": "dft", "known_error": "These runs use's own PAW data, which differ from the ground state's."}, "notes": ["The gradients are for atoms at rest. Vzz is the tensor's principal value of largest size. A coupling is the size of eQVzz/h, for the isotope's tabulated quadrupole moment Q (Stone, IAEA, INDC(NDS)-0833, 2021).", "Spin–orbit coupling is left out, which can move the gradients at and beside Ir. In our tests it moved some heavy elements' by next to nothing, and Bi's in Bi₂Se₃ by over half."], "caution": "Some of these results are doubtful; see the notes after them.", "structure": {"cell": {"a": 4.171, "c": 4.097}, "sites": [["Y", "1a", 0, 0, 0], ["Ru", "2e", 0, 0.5, 0.5], ["Ir", "1c", 0.5, 0.5, 0], ["C", "1d", 0.5, 0.5, 0.5]], "relaxed_in": "r²SCAN", "starting_structure": "a calculated one from the Alexandria database"}, "values": {"sites": {"Y": {"Vzz_1e21_V_per_m2": 1.03, "asymmetry": 0.0}, "Ru": {"Vzz_1e21_V_per_m2": 3.09, "asymmetry": 0.01, "isotope": "101Ru", "quadrupole_coupling_size_MHz": 34.3, "highest_NQR_line_MHz": 10.3}, "Ir": {"Vzz_1e21_V_per_m2": -8.83, "asymmetry": 0.0, "Vzz_axis": "along c (towards a neighbouring C)", "isotope": "191Ir", "quadrupole_coupling_size_MHz": 174, "highest_NQR_line_MHz": 87.1}, "C": {"Vzz_1e21_V_per_m2": 0.03}}}, "ground_state": {"method": "r²SCAN", "program": "dft", "energy_above_hull_meV_per_atom": 92, "magnetic_order": "none"}, "notes_on_the_results": {"notes": ["By Löwdin's projections in the DFT code, Ir's d orbitals hold 7.85 electrons, and dxy + dx²−y² − (dxz + dyz)/2 − dz² is +0.56, with z along the axis of Vzz. These counts move charge from anions to cations, so they compare only between sites with like neighbours, and to about 0.03 electron. A positive imbalance makes Vzz more positive, but uneven p orbitals, which aren't counted, often outweigh it.", "The gradient at Ir is less sure than the known error says.", "At Y, Ru and C, a coarser mesh of k-points may change the gradient by up to a quarter, or by 0.04 × 10²¹ V/m² where it is small.", "At C the asymmetry comes out as 0.00. Only Vzz is given as a value, and it shows only that the gradient is near zero, since in a metal so small a one may be mostly the k-mesh's noise."]}, "run_times": {"this_property": ["r²SCAN single point with electric field gradients (5 atoms, 5,488 k-points): 60 s on 4 vCPUs (Intel Xeon).", "r²SCAN single point with electric field gradients on a coarser k-mesh as a check (5 atoms, 2,592 k-points): 30 s on 4 vCPUs (Intel Xeon).", "r²SCAN single point (5 atoms, 1,152 k-points): 23 s on 4 vCPUs (Intel Xeon).", "Together these used 7.5 vCPU-minutes."]}}